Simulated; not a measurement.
{"formula": "Mn2B", "space_group": "I4/mcm", "property": "phonon-limited electrical resistivity", "method": {"name": "An attempt at harmonic phonons and their coupling to each spin's electrons by linear response in PBEsol, without spin–orbit coupling, and then at the Boltzmann equation with the spins held as they came out, whose result our own script scales to the converged plasma energies", "program": "dft"}, "notes": ["Magnons and disorder of the spins are left out. They add to the resistivity and mix the two spins' currents, the more so the nearer the ordering temperature is, which isn't calculated here.", "These numbers are for spins that are held in order, which can itself make directions differ. If the real crystal orders only below 300 K, or not at all, then at 300 K its current isn't polarised, and any disordered moments may scatter more than the phonons do.", "It's in PBEsol since the DFT code's linear response in r²SCAN doesn't take magnets.", "The remaining notes are on the crystal's structure and ground state.", "r²SCAN can give a metal moments that are too large, or that the real one lacks, and can choose the wrong order."], "caution": "Some of these results are doubtful; see the notes after them.", "structure": {"cell": {"a": 5.097, "c": 4.229}, "sites": [["Mn", "8h", 0.1625, 0.6625, 0], ["B", "4a", 0, 0, 0.25]], "relaxed_in": "r²SCAN", "starting_structure": "a measured one from the Crystallography Open Database"}, "values": {"resistivity_300K_microohm_cm": null}, "ground_state": {"method": "r²SCAN", "program": "dft", "energy_above_hull_meV_per_atom": 40, "magnetic_order": "ferrimagnetic"}, "notes_on_the_results": {"notes": ["No value is given. PBEsol loses or turns 79% of its moments, so the response would be of another state than the ground state's. Either state may be the real one.", "The run's numbers follow all the same. They may be far off.", "The DFT code relaxed the crystal again in PBEsol, starting from the ground state's magnetic order, where its volume is 7.0% smaller and its cell's proportions change by 2%. The moments within its atoms' spheres are 80% below the ground state's, and its net moment is 0.00 μB per formula unit, against the ground state's 0.07. Linear response gave its harmonic phonons and their coupling to each spin's electrons, on a mesh that stands for a supercell 12 Å wide.", "With the spins held as they came out, the Boltzmann equation gives a perfect crystal 32.5 μΩ cm from phonons at 300 K, as the inverse of its mean conductivity. Its principal values are 21.8, 41.8 and 44.7. The mean free path, weighted by the current, is 3.90 nm.", "Carriers, in PBEsol: those of each spin have a plasma energy of 2.40 eV and 0.28 states per eV per atom, with λ = 0.35 and λ_tr = 0.37. λ_tr counts each collision by how much it turns the current.", "The two spins conduct alike along every direction, so the current isn't polarised.", "By Drude's formula, the resistivity is scaled from the plasma energies on the Fermi surface's mesh to the converged ones. On half as many points along each axis of that mesh, it differs by up to 1%. For any spin that carries much of the current, the full mesh's density of states is within 3% of the converged one. The phonons' own mesh wasn't refined. The phonons were calculated directly at none of the wavevectors that would double the primitive cell, so an instability there could be missed.", "The remaining notes are on the crystal's structure and ground state.", "In its magnetic order, a distortion strains the crystal by up to 1.0% and shifts atoms by up to 0.01 Å, which is averaged out in the structure that is given."], "on_the_method": {"known_error": "It leaves out magnons and disorder of the spins, and in our tests it gave 0.24 to 0.79 times the measured resistivities of seven magnets that are ordered at 300 K, and Fe's current a polarisation of 21%, against 77% measured in a film (arXiv:2412.20531). Those runs had passed the checks that this one failed."}}, "run_times": {"this_property": ["PBEsol single point, 2 runs (6 atoms, spin-polarised): 7 s (192 k-points) and 21 s (12×12×12 k-mesh) on 4 vCPUs (AMD EPYC).", "PBEsol relaxation (6 atoms, 9×9×9 k-mesh, spin-polarised, 7 steps): 10 s on 16 vCPUs (AMD EPYC).", "PBEsol DFPT electron–phonon coupling with its ground state and Boltzmann resistivity (6 atoms, 9×9×9 k-mesh, 3×3×3 q-mesh, 20×20×20 fine k- and q-mesh, spin-polarised): 65 min on 60 vCPUs (Intel Xeon).", "Together these used 65 vCPU-hours."]}}